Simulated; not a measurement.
{"material": "amorphous Si₈₉La₁₁ oxynitride with 6% N", "family": "silicate glasses and oxynitrides", "design": {"base": "Si", "second": "La", "second_percent": 11, "third": null, "third_percent": 0, "fourth": null, "fourth_percent": 0, "nitrogen": 6}, "nominal_atomic_percent": {"La": 3.81, "N": 3.92, "O": 61.46, "Si": 30.81}, "method": "One cell of this glass, which learned potentials quenched from the melt and DFT then relaxed. One cell's values scatter about the glass's. Springs kept the hot anions from pairing. So fast a quench leaves more disorder than a real glass has, and the composition may really crystallise or unmix. VASP then calculated the cells in r²SCAN+rVV10 at one k-point, without spin. A cell counts as relaxed if no force is over 0.15 eV/Å. A learned potential proposes how the ions follow a strain or a field, and directions in which it slides are pinned. That can leave one cell's modulus a fifth too high. The moduli are Voigt's averages, an upper bound. Neighbours are counted within 1.32 times the cation's usual distance to its three nearest anions, and their means are over the cations. The mean bond length averages each kind of bond's median. The formation energy is from the elements' crystals and molecules, whose runs had their own cutoff and k-meshes, with no correction. The electrons' responses are plain r²SCAN's. The spectrum is of independent electrons on a finer mesh, with the empty bands raised by HSE06's shift. Tauc's line is fitted where α is 30,000 to 200,000 per cm, and no gap is given where it ends well below the cells' lowest transitions. The index is at 633 nm, from ε∞ in a finite field, with that spectrum's dispersion.", "check_against_measurements": {"summary": "Against measurements on dense films and bulk glasses of oxides and oxynitrides, this method's mean error, and its root-mean-square error in a change, were: density 1% low and 5% (45 cases); Young's modulus 18% low and 21% (29 cases); index 1% high and 3% (34 cases); dielectric constant κ 3% low and 37% (76 cases); Tauc gap 13% low and 23% (31 cases, and 1 with no value). Over amorphous materials of all sorts, they were 1% high and 2% for 50 bond lengths, and 1% high and 13% for 53 coordination numbers. No formation energy or thermal conductivity was compared.", "properties": {"density": {"bar": "met", "least_change_taken_as_resolved": "12%"}, "Young's modulus": {"bar": "missed, with an error in a change of 21% (23% among films), against a bar of 11% and 64% for predicting no change", "least_change_taken_as_resolved": "26%"}, "refractive index": {"bar": "missed, with an error in a change of 4.1% among films, against a bar of 3.5% and 19% for predicting no change", "least_change_taken_as_resolved": "7%"}, "dielectric constant κ": {"bar": "missed, with an error in a change of 37% (45% among films), against a bar of 15% and 90% for predicting no change", "least_change_taken_as_resolved": "45%"}, "Tauc gap": {"bar": "missed, with an error in a change of 23%, against a bar of 9% and 39% for predicting no change", "least_change_taken_as_resolved": "26%"}, "mean bond length": {"bar": "missed, with an error in a change of 2.7% among films, against a bar of 2% and 22% for predicting no change", "least_change_taken_as_resolved": "4%"}, "mean coordination number": {"bar": "missed, with an error in a change of 13% (15% among films), against a bar of 10% and 69% for predicting no change", "least_change_taken_as_resolved": "17%"}}}, "atoms_in_the_cell": {"La": 4, "N": 4, "O": 62, "Si": 31}, "density_g_per_cm3": 2.822, "youngs_modulus_gpa": 66.32, "mean_coordination": 4.257, "mean_bond_length_angstrom": 1.785, "formation_energy_ev_per_atom": -2.911, "static_dielectric_constant": 6.068, "refractive_index": 1.577, "tauc_gap_ev": 5.971, "bulk_modulus_gpa": 40.056, "shear_modulus_gpa": 27.091, "electronic_dielectric_constant": 2.455, "hse06_gap_between_levels_at_gamma_ev": 4.214, "failures": [], "structure_from_the_learned_potential": {"cubic_cell_side_angstrom": 11.367, "positions_angstrom": {"La": [[7.861, 6.178, 9.377], [10.461, 9.738, 0.005], [7.684, 8.439, 2.04], [0.331, 3.338, 4.37]], "N": [[10.404, 2.795, 6.643], [10.214, 5.03, 8.687], [5.825, 1.008, 7.205], [6.621, 6.01, 2.879]], "O": [[9.613, 5.127, 1.581], [0.09, 9.233, 1.943], [9.875, 2.619, 1.202], [5.282, 4.342, 1.103], [1.481, 1.635, 5.014], [5.548, 3.611, 3.614], [2.994, 8.014, 8.474], [5.297, 10.317, 5.485], [11.324, 5.83, 11.019], [1.549, 5.146, 4.626], [2.446, 8.219, 1.815], [6.744, 7.177, 11.238], [4.793, 8.655, 10.248], [3.054, 2.929, 3.089], [3.457, 1.719, 0.753], [3.694, 5.807, 7.273], [4.074, 4.196, 10.074], [10.941, 7.597, 9.206], [5.988, 5.967, 5.739], [8.735, 10.166, 3.217], [6.214, 5.018, 8.733], [9.142, 7.377, 7.246], [1.456, 7.0, 6.583], [8.148, 10.283, 0.472], [4.718, 10.006, 8.0], [0.161, 0.288, 6.765], [9.27, 9.469, 8.821], [6.161, 2.683, 9.789], [1.543, 5.829, 8.917], [2.648, 4.244, 0.844], [5.099, 8.443, 1.427], [3.65, 10.61, 1.384], [6.269, 8.201, 4.247], [8.477, 3.041, 8.562], [2.957, 1.177, 7.249], [9.165, 0.48, 7.822], [5.576, 7.511, 7.978], [1.97, 10.436, 5.887], [4.929, 1.135, 2.822], [8.679, 4.889, 6.627], [5.848, 0.335, 0.429], [10.704, 6.146, 5.375], [7.2, 10.901, 9.534], [7.567, 3.549, 2.048], [0.969, 2.39, 1.787], [1.114, 7.814, 4.145], [10.982, 10.132, 4.584], [9.538, 7.563, 0.655], [8.128, 1.445, 10.864], [10.58, 0.821, 2.91], [4.223, 7.858, 5.79], [7.266, 10.051, 7.13], [11.16, 0.455, 0.283], [8.253, 4.032, 10.924], [8.296, 6.796, 4.812], [11.176, 9.054, 6.981], [0.299, 6.617, 2.072], [4.231, 2.14, 5.279], [4.084, 6.418, 0.066], [4.474, 3.254, 7.7], [9.414, 0.674, 5.186], [3.929, 9.29, 3.61]], "Si": [[3.738, 9.144, 2.04], [1.856, 0.697, 6.224], [10.986, 1.481, 1.466], [7.754, 2.745, 9.966], [0.935, 6.523, 5.132], [8.819, 3.808, 1.1], [7.282, 0.054, 11.073], [0.971, 8.036, 2.522], [5.2, 7.581, 0.017], [10.018, 1.181, 6.62], [2.537, 2.797, 1.559], [5.764, 10.775, 6.978], [11.361, 5.937, 9.403], [10.173, 8.369, 8.012], [4.476, 2.425, 3.745], [0.383, 10.132, 5.964], [4.477, 1.855, 6.877], [4.033, 4.803, 0.187], [4.503, 8.593, 8.669], [9.828, 11.088, 3.896], [4.915, 8.943, 4.811], [8.188, 10.647, 8.29], [2.408, 6.641, 7.828], [10.529, 6.314, 0.969], [6.25, 4.46, 2.424], [5.218, 3.776, 9.013], [4.92, 6.689, 6.7], [9.582, 3.878, 7.65], [4.522, 0.616, 1.332], [9.229, 6.272, 6.002], [6.718, 6.593, 4.407]]}}, "structure_relaxed_by_dft": {"cubic_cell_side_angstrom": 11.334, "positions_angstrom": {"La": [[7.874, 6.224, 9.378], [10.484, 9.67, 11.322], [7.666, 8.419, 2.058], [0.276, 3.354, 4.356]], "N": [[10.372, 2.8, 6.626], [10.163, 5.034, 8.639], [5.831, 1.009, 7.221], [6.575, 6.01, 2.852]], "O": [[9.604, 5.059, 1.648], [0.071, 9.195, 1.975], [9.806, 2.54, 1.296], [5.261, 4.329, 1.067], [1.48, 1.672, 4.984], [5.499, 3.622, 3.604], [2.935, 8.002, 8.455], [5.256, 10.316, 5.462], [11.259, 5.728, 11.015], [1.591, 5.104, 4.601], [2.434, 8.186, 1.792], [6.72, 7.197, 11.196], [4.742, 8.672, 10.224], [3.042, 2.892, 3.057], [3.46, 1.738, 0.703], [3.657, 5.797, 7.256], [4.042, 4.223, 10.011], [10.9, 7.553, 9.238], [5.95, 5.968, 5.723], [8.714, 10.099, 3.257], [6.222, 5.059, 8.737], [9.229, 7.378, 7.146], [1.372, 6.916, 6.598], [8.161, 10.247, 0.475], [4.66, 10.002, 7.962], [0.201, 0.331, 6.758], [9.228, 9.394, 8.786], [6.131, 2.717, 9.78], [1.539, 5.791, 8.944], [2.621, 4.249, 0.834], [5.079, 8.446, 1.432], [3.606, 10.596, 1.339], [6.203, 8.191, 4.223], [8.428, 3.036, 8.521], [2.959, 1.245, 7.248], [9.154, 0.437, 7.78], [5.518, 7.516, 7.955], [2.016, 10.458, 5.861], [4.934, 1.128, 2.776], [8.644, 4.886, 6.565], [5.838, 0.309, 0.404], [10.67, 6.069, 5.247], [7.184, 10.829, 9.504], [7.513, 3.526, 2.053], [0.963, 2.36, 1.74], [1.152, 7.777, 4.148], [10.937, 10.03, 4.668], [9.502, 7.49, 0.662], [8.104, 1.434, 10.81], [10.633, 0.707, 2.896], [4.16, 7.852, 5.764], [7.223, 9.982, 7.101], [11.107, 0.441, 0.239], [8.273, 4.009, 10.912], [8.251, 6.812, 4.775], [11.292, 9.091, 7.119], [0.305, 6.581, 2.085], [4.251, 2.072, 5.246], [4.066, 6.424, 0.063], [4.529, 3.3, 7.629], [9.435, 0.68, 5.155], [3.874, 9.318, 3.594]], "Si": [[3.704, 9.142, 2.023], [1.882, 0.752, 6.198], [10.961, 1.427, 1.465], [7.728, 2.751, 9.937], [0.945, 6.469, 5.104], [8.79, 3.757, 1.132], [7.282, 0.034, 11.035], [0.975, 8.003, 2.529], [5.172, 7.595, 0.017], [10.003, 1.186, 6.599], [2.523, 2.789, 1.528], [5.738, 10.754, 6.956], [11.318, 5.885, 9.405], [10.203, 8.338, 8.004], [4.464, 2.402, 3.715], [0.44, 10.121, 6.005], [4.503, 1.872, 6.858], [4.003, 4.808, 0.169], [4.446, 8.595, 8.645], [9.838, 11.005, 3.908], [4.856, 8.944, 4.79], [8.161, 10.584, 8.25], [2.367, 6.607, 7.828], [10.494, 6.247, 1.0], [6.205, 4.456, 2.406], [5.217, 3.815, 8.978], [4.874, 6.689, 6.675], [9.527, 3.88, 7.611], [4.506, 0.62, 1.286], [9.216, 6.252, 5.927], [6.668, 6.587, 4.383]]}}, "run_times": ["melt and quench on the learned potential PET-MAD-S 1.6 (with VASP's single points, to correct its pressure), 6 runs (101 atoms): 3,237 to 3,638 s each on 4 vCPUs (Intel Xeon).", "r²SCAN+rVV10 relaxation in VASP, 6 runs (101 atoms): 338 to 3,074 s each on 16 vCPUs (AMD EPYC, Intel Xeon).", "r²SCAN response to a field in VASP, 4 runs (101 atoms): 964 to 1,842 s each on 16 vCPUs (AMD EPYC, Intel Xeon).", "r²SCAN response to a field in VASP (again, by damped steps, as the Born charges had missed their sum rule) (101 atoms): 2,418 s on 16 vCPUs (AMD EPYC).", "r²SCAN+rVV10 force constants in VASP, 4 runs (101 atoms): 484 to 1,124 s each on 16 vCPUs (AMD EPYC).", "r²SCAN+rVV10 elastic constants in VASP, 6 runs (101 atoms): 794 to 1,490 s each on 16 vCPUs (AMD EPYC, Intel Xeon).", "HSE06 levels in VASP, 4 runs (101 atoms): 218 to 329 s each on 16 vCPUs (AMD EPYC).", "r²SCAN optical spectrum in VASP, 4 runs (101 atoms): 666 to 791 s each on 16 vCPUs (AMD EPYC, Intel Xeon)."]}